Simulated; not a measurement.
{"formula": "Ag2Au3Zn4", "space_group": "C2/m", "property": "optical response and colour of a metal", "method": {"name": "r²SCAN", "program": "dft", "known_error": "In our tests on 21 metals, its reflectance near 633 nm missed the measured one by 4 percentage points in the median, but by 19 to 28 in copper, TiN and AuAl₂, and in an earlier test by 38 in VN."}, "notes": ["The spectrum is that of independent particles, without local fields or spin–orbit coupling. The free electrons' damping isn't calculated, but taken as 0.1 eV. The transitions between bands are smeared by 0.1 eV, and their lifetimes, which would smooth peaks and dips, are left out.", "A reflectance is a flat surface's at normal incidence, and the colour is that of its mirror reflection in daylight. They and ε are means over polarisations. The film is free-standing and has that mean ε, and the sunlight is AM1.5G. The sphere is far smaller than the wavelength, and a value for a range is a mean over photon energy.", "r²SCAN puts the filled d bands of Ag and Au too high, so any transitions from them begin too low, in a true metal by some tenths of an eV.", "The lowest plasmon is taken as the first energy at which ε₁ rises through zero with an ε₂ under 2, or under 5 if that zero is sharp. The strongest peak of energy loss can lie far higher. Over 8 eV ε₁ often grazes zero, so the plasmon can be many eV wide, and another zero could have counted. Its energy hasn't been tested against measurement."], "values": {"unscreened_plasma_energy_of_free_electrons_eV": 8.46, "least_unscreened_plasma_energy_over_polarisations_eV": 7.64, "polarisation_of_plasmon_and_onset": "in the direction in which the crystal conducts best", "lowest_plasmon_eV": 11.24, "interband_onset_eV": null, "reflectance_percent": {"450 nm": 56, "550 nm": 69, "633 nm": 88, "650 nm": 90}, "permittivity_at_633_nm": {"ε1": -15, "ε2": 4.2}, "interband_ε2": {"0.5 eV": 79, "0.75 eV": 44, "1 eV": 21, "1.25 eV": 9.7, "1.5 eV": 5.2, "2 eV": 3.5, "3 eV": 8.8, "5 eV": 3.6}, "plasmonic_quality_−ε1/ε2_at_633_nm": 3.6, "colour_CIELAB": {"L*": 88, "a*": 9, "b*": 13, "C*": 16}, "sunlight_absorbed_by_an_opaque_piece_percent": 18, "daylight_through_a_10_nm_film_percent": 45, "width_of_hyperbolic_range_eV": 0.0, "absorption_of_a_small_sphere_in_water_um2_per_um3": {"400 to 700 nm": 23, "700 to 1350 nm": 0.89}, "mean_interband_ε2_from_800_to_2500_nm": 27}, "structure": {"cell": {"a": 7.642, "b": 4.474, "c": 8.335, "beta": 88.74}, "sites": [["Ag", "4i", 0.3322, 0, 0.7722], ["Au", "2a", 0, 0, 0], ["Au", "4i", 0.3327, 0, 0.4151], ["Zn", "4i", -0.0005, 0, 0.3347], ["Zn", "4i", 0.3338, 0, 0.0979]], "relaxed_in": "r²SCAN", "starting_structure": "a calculated one from the Alexandria database"}, "ground_state": {"method": "r²SCAN", "program": "dft", "energy_above_hull_meV_per_atom": 15, "magnetic_order": "none"}, "notes_on_the_results": {"notes": ["The free electrons' plasma energy is 8.46 eV (8.9 nearly perpendicular to the bc plane, 8.8 along b and 7.6 at 6° from c). The plasmon is given for light polarised in the direction in which the crystal conducts best. That polarisation's ε₁ first rises through zero at 6.78 eV, but with an ε₂ of 3.0 that is too damped to count as a plasmon. With such a loss a zero counts only if its width is under a fifth of its energy, and this one's width is more than that energy. The lowest zero that is sharp, or has little loss, is the plasmon at 11.24 eV.", "Up to 8 eV, the mean ε₂ of the transitions between bands has a local peak of 9.2 at 2.8 eV. For light polarised in the direction in which the crystal conducts best, the ε₂ of the transitions between bands is already over 1 at 0.3 eV, the lowest energy that is looked at, so no onset is given. A clear window, in which it stays under 1 just above the plasmon, is looked for only where the plasmon lies under 5 eV.", "At 633 nm, depending on the polarisation, the reflectance runs from 83 to 91%, a contrast of 9 points by the unrounded values.", "The absorption of a small sphere of it in water has no strong, clear peak between 0.5 and 5 eV, but rises to 130 μm² per μm³ by 5 eV. The sphere's plasmon needs ε₁ near −3.5 and a small ε₂.", "From 6.51 eV to 6.80 eV, ε₁ is negative for one polarisation and positive for another. But to count as hyperbolic it has to be larger in size than ε₂ in both, and no such range is 0.05 eV wide. Within that stretch it comes nearest at 6.76 eV, where ε is −0.04 + 2.9i along b and 0.03 + 3.1i at 20° from c."]}, "run_times": {"this_property": ["r²SCAN single point with independent-particle optics (9 atoms, 432 k-points, 108-point k-mesh for the optics, 118 bands, k·p interpolation between the k-points): 1.9 min on 4 vCPUs (AMD EPYC)."]}}